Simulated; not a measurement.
{"formula": "CoInSn2Te", "space_group": "P4/mmm", "property": "plasma frequency and Fermi velocity", "method": {"name": "r²SCAN+rVV10", "program": "The DFT code and BoltzTraP2 26.3.1", "known_error": "In our tests on 28 metals, its plasma frequencies missed the measured ones by 13% in the median and were mostly too high, most of all in the magnets Fe and FeSn, at 1.7 and 2.6 times the measured."}, "notes": ["BoltzTraP2 interpolated the bands from 2653 irreducible k-points. The sums over the Fermi surface are at 300 K, without spin–orbit coupling. The plasma frequency is Drude's, unscreened. All electrons are taken to have one mean free path λ, which isn't calculated. Correlations that make electrons heavier are left out.", "The remaining notes are on the crystal's structure and ground state.", "r²SCAN puts the magnetic metals Cr, Fe and Co too low in energy beside many of their compounds, so this crystal's energy above the hull may be too high."], "caution": "Some of these results are doubtful; see the notes after them.", "values": {"plasma_frequency_eV": 1.38, "rms_fermi_velocity_1e5_m_per_s": 3.76, "resistivity_times_mean_free_path_1e-16_ohm_m2": 106, "lowest_plasma_frequency_eV": 1.26, "highest_plasma_frequency_eV": 1.58, "resistivity_times_mean_free_path_along_best_axis_1e-16_ohm_m2": 97.5, "resistivity_times_mean_free_path_along_worst_axis_1e-16_ohm_m2": 110}, "structure": {"cell": {"a": 4.908, "c": 5.029}, "sites": [["Co", "1a", 0, 0, 0], ["In", "1b", 0, 0, 0.5], ["Sn", "2f", 0, 0.5, 0], ["Te", "1d", 0.5, 0.5, 0.5]], "relaxed_in": "r²SCAN+rVV10", "starting_structure": "a calculated one from the Alexandria database"}, "ground_state": {"method": "r²SCAN+rVV10", "program": "dft", "energy_above_hull_meV_per_atom": 113, "magnetic_order": "none"}, "notes_on_the_results": {"notes": ["The plasma frequency is 1.26 eV in the ab plane and 1.58 along c, with a root mean square of 1.38. On their own k-mesh, these sums have 0.12 states per eV and atom at the Fermi level.", "The resistivity times λ is 110 × 10⁻¹⁶ Ω m² in the ab plane and 97.5 along c, with a harmonic mean of 106.", "In this method it has few carriers, whose number rests on a slight overlap of the bands, so these figures are only rough."]}, "run_times": {"this_property": ["r²SCAN+rVV10 single point with band energies, 2 runs (5 atoms, 360 k-points): 14 s (bands at 70 k-points) and 15 s (bands at 168 k-points) on 4 vCPUs (Intel Xeon).", "r²SCAN+rVV10 single point with band energies, 7 runs (5 atoms, 360 k-points): from 6 s to 32 s (both of those: bands at 320 k-points) on 16 vCPUs, summing to 95 s.", "BoltzTraP2, band interpolation and Boltzmann transport, 5 runs (5 atoms, 5 bands): from 4 s (168 irreducible k-points) to 49 s (2,653 irreducible k-points) on 4 vCPUs (AMD EPYC), summing to 72 s.", "Together these used 32 vCPU-minutes."]}}